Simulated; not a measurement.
{"formula": "CaV5O7", "space_group": "P2_1/c", "property": "orbital make-up of the electronic states", "method": {"name": "r²SCAN+U (U = 1 eV on V), with Löwdin's projections of the states", "program": "our DFT code", "known_error": "In our tests on eleven compounds of Cr to Ni, VASP's U, which acts on other orbitals than our DFT code's, gave the d states 1 to 9 points more of the valence edge, in one made the lowest empty state another band's, and moved the d states' centre up by up to 0.4 eV and the anion's p down by up to 0.6 in the five where those were compared, while another choice of orbitals often changes a share by 10 to 60% of itself."}, "notes": ["Our DFT code projects the states on free atoms' orbitals, made orthogonal by Löwdin's method, and our own script averages over energy, so counts and shares are approximate.", "A shell's centre is the mean energy of the middle 80% of its filled states, over all its element's atoms, and its marks are the means around their 10% and 90% points. Its count includes its share of the bonds, so a formally empty shell has one too.", "What a shell has below the lowest energy that is counted, as in the 2s bands of N, O and F, is left out, so its count can be short.", "Energies are from the valence-band top, and states are counted down to −12 eV. A shell may have gaps between its marks, so its centre is a mean and needn't be a level. Weight in a distant band can pull a mark far out, and the centre too.", "The U lowers the filled states of the shell that it acts on and raises the empty ones, so these figures depend on its size.", "The shares of the highest filled and the lowest empty state are means over any states that are degenerate with them. Those within 0.3 eV can differ, since a flatter band nearby can outweigh that state.", "The rest of the states lies in shells that aren't named, such as most elements' outer s, or in no orbital, as between the atoms. Most metals' empty p shells aren't projected on, so their neighbours' counts and shares take in part of that weight.", "The empty d shell of Ca is projected on for the shares, and not for the counts.", "The d shell of Ca is wide enough to take in part of the neighbours' states, so its weight in the filled states can be too high.", "The remaining notes are on the crystal's structure and ground state.", "In our tests on oxides, the gap in r²SCAN with a U missed measured ones by 0.5 eV on average, and was about as often too wide as too narrow.", "r²SCAN+U can choose the wrong magnetic order, or give one to a crystal that really has none.", "With a U, an order of the d orbitals can distort a crystal far more than it really does."], "caution": "The crystal's structure or ground state is in some doubt; see the notes after the results.", "values": {"filled_shells": {"V 3d": {"electrons_per_atom": 3.4, "centre_eV": -2.37, "lower_mark_eV": -6.4, "upper_mark_eV": -0.4}, "O 2p": {"electrons_per_atom": 5.1, "centre_eV": -5.44, "lower_mark_eV": -7.1, "upper_mark_eV": -3.5}}, "shares_within_0.3_eV_of_the_valence_band_top_percent": {"V 3d": 87, "O 2p": 11, "the rest": 1}, "shares_within_0.3_eV_of_the_conduction_band_bottom_percent": {"V 3d": 92, "O 2p": 7, "the rest": 1}, "shares_of_the_highest_filled_state_percent": {"V 3d": 89, "O 2p": 11, "the rest": 1}, "shares_of_the_lowest_empty_state_percent": {"V 3d": 91, "O 2p": 8, "the rest": 1}}, "structure": {"cell": {"a": 5.256, "b": 17.794, "c": 6.066, "beta": 107.5}, "sites": [["Ca", "4e", 0.0778, 0.2497, 0.14], ["V", "4e", 0.041, 0.0739, 0.3832], ["V", "4e", 0.047, 0.0735, 0.8862], ["V", "4e", 0.4179, 0.6484, 0.4828], ["V", "4e", 0.4233, 0.6526, 0.9841], ["V", "4e", 0.4991, 0.001, 0.7495], ["O", "4e", 0.1591, 0.6725, 0.1683], ["O", "4e", 0.16, 0.6711, 0.6745], ["O", "4e", 0.2337, 0.5373, 0.4342], ["O", "4e", 0.2338, 0.5378, 0.934], ["O", "4e", 0.32, 0.109, 0.7029], ["O", "4e", 0.3244, 0.1081, 0.2105], ["O", "4e", 0.4237, 0.2499, 0.9817]], "relaxed_in": "r²SCAN+U (U = 1 eV on V)", "starting_structure": "a calculated one from the Materials Project"}, "ground_state": {"method": "r²SCAN+U", "program": "our DFT code", "energy_above_hull_meV_per_atom": 17, "magnetic_order": "antiferromagnetic"}, "notes_on_the_results": {"notes": ["The remaining notes are on the crystal's structure and ground state.", "The crystal's structure is within 0.1 Å of space group P2_1/m.", "The crystal's relaxation began in space group Cm with 26 atoms in the primitive cell, and didn't keep that symmetry.", "The electrons with a U may settle in several states, and this is the lowest that a search found in this cell."]}, "run_times": {"this_property": ["Our DFT code, r²SCAN+U single point with density of states, 2 runs (52 atoms, 90 k-points, 440-point k-mesh for the density of states, spin-polarised): 44 to 50 min each on 16 vCPUs (AMD EPYC).", "Of these, the runs added for the analysis of the shells (methods run: r²SCAN+U) used 13 vCPU-hours.", "Of these, the runs added for the analysis of the band edges (methods run: r²SCAN+U) used 12 vCPU-hours.", "A calculation may also rest on runs that weren't added for it."]}}